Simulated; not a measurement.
{"formula": "TiAl3", "space_group": "I4/mmm", "property": "barrier to an atom's migration", "of": {"atom": "Al", "mechanism": "vacancy", "path": "the easiest"}, "method": {"name": "r²SCAN in a supercell, on paths from nudged elastic bands in the learned potential PET-MAD", "program": "The DFT code, with UPET 0.3.1 and ASE 3.30 for the paths", "known_error": "For vacancies in eight pure metals in our tests, plain r²SCAN missed measured barriers by 0.12 eV on average."}, "notes": ["The barrier is the least energy, above the lowest form of one isolated vacancy, at which the hops that were found join into an endless path. The energy to make the vacancy, its binding to other defects, and zero-point motion are left out.", "The supercell has 80 atoms and repeats every 8.6 Å, with the crystal's lattice held. The vacancy is neutral, since the crystal is a metal.", "The potential's own values and the size corrections come from structures that the learned potential PET-MAD relaxed and DFT didn't. The potential was trained on r²SCAN.", "Each energy has its own size correction, for the strain between the defect and its periodic copies, which the potential finds in a cell of 320 atoms.", "An element's sites are numbered in the order in which the structure lists them.", "Fixed settings of the search for hops, unless a run says otherwise: BFGS relaxes the defect's forms to 0.015 eV/Å or for 150 steps, whichever comes first. A band starts with 5 to 9 images between its ends, and has springs of 1 eV/Å² and the improved tangent. FIRE moves it to 0.3 eV/Å or for 25 steps, and then, with its top image climbing and looser limits for the others, to 0.04 eV/Å or for 80 steps. A band that passes a resting place is split there. A top image that hasn't settled is then moved on its own, by BFGS. A hop is given up if its ends relax to other places, if over 0.12 eV/Å is left on its top image, or if an atom jumps over 2.2 Å between images. In a larger cell BFGS relaxes each form and saddle to 0.01 eV/Å or for 110 steps, with a saddle kept from moving along its band. Any band still running 120 minutes into the search is stopped, and so is any relaxation at 180 minutes.", "Fixed settings of DFT's correction of a hop: it takes up to 10 quasi-Newton steps, which start from the potential's force constants and move no atom over 0.2 Å. They end once the next is predicted to change the energy by under 0.02 eV, or 0.06 after the last that is allowed, and that change is added. A saddle whose first forces reach 0.15 eV/Å (rms) is also tested by a step off it."], "caution": "Some of these results are doubtful; see the notes after them.", "structure": {"cell": {"a": 3.853, "c": 33.607}, "sites": [["Ti", "4e", 0, 0, 0.0583], ["Ti", "4e", 0, 0, 0.3136], ["Al", "4c", 0, 0.5, 0], ["Al", "4d", 0, 0.5, 0.25], ["Al", "4e", 0, 0, 0.1873], ["Al", "4e", 0, 0, 0.4377], ["Al", "8g", 0, 0.5, 0.1236]], "relaxed_in": "r²SCAN", "starting_structure": "a calculated one from the Materials Cloud three-dimensional crystals database, as copied in the data set Massive Atomic Diversity"}, "values": {"barrier_eV": 0.92, "path_crosses_the_crystal": "in the ab plane", "hops_calculated_in_DFT": [{"between": "Al1 and Al1", "length_Å": 2.72, "direction": "along ⟨110⟩", "saddle_above_the_lowest_form_eV": 0.92}], "neighbours_of_the_moving_atom": {"at_the_limiting_saddle": "4 Al at 2.55 to 2.86 Å and 2 Ti at 2.60 Å", "nearest_other_atom_there": "Al at 3.08 Å", "nearest_Al_there_had_they_not_moved": "2.42 to 2.91 Å", "nearest_Al_when_it_is_on_its_lattice_site": "8 at 2.72 to 2.85 Å"}, "size_correction_in_the_barrier_eV": -0.03, "by_the_learned_potential_alone": {"barrier_eV": 0.91, "energies_along_the_limiting_hop_without_size_correction_eV": [0.0, 0.29, 0.75, 0.94, 0.75, 0.3, 0.0], "limiting_hop_bows_by_Å": 0.1}}, "ground_state": {"method": "r²SCAN", "program": "dft", "energy_above_hull_meV_per_atom": 0, "magnetic_order": "none"}, "notes_on_the_results": {"notes": ["As the potential relaxes it, without DFT, the vacancy is lowest at Al1. It is 0.17 eV higher at Al4, 0.68 eV higher at Al3, 0.74 eV higher at Al5 and 0.89 eV higher at Al2.", "For the vacancy, DFT's energy is that of a structure which the potential relaxed and DFT didn't, since DFT's forces on it were already small. Only hops between Al's own sites were tried, though in an alloy a path through another element's may be lower.", "On the potential's vacancy and saddle, r²SCAN found forces of 0.05 eV/Å (rms). Relaxing the saddle in r²SCAN moved atoms by up to 0.04 Å. That took 1 step for the saddle.", "Joining hops into one network in all three directions takes 1.71 eV, by a calculation that rests partly on structures which only the potential relaxed.", "In the supercell the potential has 0.94 eV for the saddle that limits its own easiest path, and on the same structures, with no atom moved, a second potential, PET-OMat, has 1.04 eV.", "The search follows a limited number of forms and hops, and can miss a lower path. Of 15 candidate hops, 7 were followed to a saddle."]}, "run_times": {"this_property": ["The learned potential PET-MAD, relaxations and nudged elastic bands for a vacancy's hops (79 atoms, at least 7 paths, minima and saddles relaxed again with 319 atoms): 4.3 min on 16 vCPUs (AMD EPYC).", "The learned potential PET-MAD, finite-difference Hessian to precondition DFT's steps, 2 runs (79 atoms): 1.7 min each on 4 vCPUs (AMD EPYC).", "r²SCAN single point, 3 runs (79 atoms, 50 k-points): 63 s to 3.3 min each on 16 vCPUs, summing to 6.1 min.", "Together these used 3.0 vCPU-hours."]}}